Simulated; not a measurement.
{"formula": "Ca2CuAu4Al3", "space_group": "P-4m2", "property": "optical response and colour of a metal", "method": {"name": "r²SCAN", "program": "dft", "known_error": "In our tests on 21 metals, its reflectance near 633 nm missed the measured one by 4 percentage points in the median, but by 19 to 28 in copper, TiN and AuAl₂, and in an earlier test by 38 in VN."}, "notes": ["The spectrum is that of independent particles, without local fields or spin–orbit coupling. The free electrons' damping isn't calculated, but taken as 0.1 eV. The transitions between bands are smeared by 0.1 eV, and their lifetimes, which would smooth peaks and dips, are left out.", "A reflectance is a flat surface's at normal incidence, and the colour is that of its mirror reflection in daylight. They and ε are means over polarisations. The film is free-standing and has that mean ε, and the sunlight is AM1.5G. The sphere is far smaller than the wavelength, and a value for a range is a mean over photon energy.", "r²SCAN puts the filled d bands of Au too high, so any transitions from them begin too low, in a true metal by some tenths of an eV.", "The lowest plasmon is taken as the first energy at which ε₁ rises through zero with an ε₂ under 2, or under 5 if that zero is sharp. The strongest peak of energy loss can lie far higher. Over 8 eV ε₁ often grazes zero, so the plasmon can be many eV wide, and another zero could have counted. Its energy hasn't been tested against measurement."], "values": {"unscreened_plasma_energy_of_free_electrons_eV": 5.43, "least_unscreened_plasma_energy_over_polarisations_eV": 4.12, "polarisation_of_plasmon_and_onset": "across c", "lowest_plasmon_eV": 8.61, "interband_onset_eV": null, "reflectance_percent": {"450 nm": 63, "550 nm": 75, "633 nm": 75, "650 nm": 75}, "permittivity_at_633_nm": {"ε1": -15, "ε2": 13}, "interband_ε2": {"0.5 eV": 95, "0.75 eV": 55, "1 eV": 32, "1.25 eV": 28, "1.5 eV": 23, "2 eV": 13, "3 eV": 5.5, "5 eV": 5.3}, "plasmonic_quality_−ε1/ε2_at_633_nm": 1.2, "colour_CIELAB": {"L*": 89, "a*": -3, "b*": 8, "C*": 9}, "sunlight_absorbed_by_an_opaque_piece_percent": 26, "daylight_through_a_10_nm_film_percent": 33, "width_of_hyperbolic_range_eV": 0.0, "absorption_of_a_small_sphere_in_water_um2_per_um3": {"400 to 700 nm": 26, "700 to 1350 nm": 3.5}, "mean_interband_ε2_from_800_to_2500_nm": 41}, "structure": {"cell": {"a": 4.362, "c": 10.455}, "sites": [["Ca", "2g", 0, 0.5, 0.2454], ["Cu", "1a", 0, 0, 0], ["Au", "1c", 0.5, 0.5, 0.5], ["Au", "1d", 0, 0, 0.5], ["Au", "2g", 0, 0.5, 0.8667], ["Al", "1b", 0.5, 0.5, 0], ["Al", "2g", 0, 0.5, 0.6289]], "relaxed_in": "r²SCAN", "starting_structure": "a calculated one from the Alexandria database"}, "ground_state": {"method": "r²SCAN", "program": "dft", "energy_above_hull_meV_per_atom": 61, "magnetic_order": "none"}, "notes_on_the_results": {"notes": ["The free electrons' plasma energy is 5.43 eV (6.0 across c and 4.1 along c). The plasmon is given for light polarised across c, where the crystal conducts best. That polarisation's ε₁ first rises through zero at 4.77 eV, but with an ε₂ of 4.4 that is too damped to count as a plasmon. With such a loss a zero counts only if its width is under a fifth of its energy, and this one's width is 3.07 eV. The lowest zero that is sharp, or has little loss, is the plasmon at 8.61 eV.", "Up to 8 eV, the mean ε₂ of the transitions between bands has a local peak of 5.5 at 5.2 eV. For light polarised across c, the ε₂ of the transitions between bands is already over 1 at 0.3 eV, the lowest energy that is looked at, so no onset is given. A clear window, in which it stays under 1 just above the plasmon, is looked for only where the plasmon lies under 5 eV.", "At 633 nm, depending on the polarisation, it reflects 72% across c and 79% along c, a contrast of 7 points.", "Between 0.5 and 5 eV, a small sphere of it in water absorbs with its most prominent peak at 3.49 eV, where its cross-section for each volume is 82 μm² per μm³ and ε is −3.2 + 4.4i for the polarisation that absorbs most. The sphere's plasmon needs ε₁ near −3.5 and a small ε₂.", "From 3.71 eV to 4.32 eV, ε₁ is negative for one polarisation and positive for another, and that is the widest of several such stretches. But to count as hyperbolic it has to be larger in size than ε₂ in both, and no such range is 0.05 eV wide. Within that stretch it comes nearest at 3.80 eV, where ε is −2.1 + 4.0i across c and 0.31 + 5.0i along c."]}, "run_times": {"this_property": ["r²SCAN single point with independent-particle optics (10 atoms, 294 k-points, 147-point k-mesh for the optics, 134 bands, k·p interpolation between the k-points): 99 s on 4 vCPUs (AMD EPYC)."]}}